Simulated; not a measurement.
{"formula": "CrPd3Au4", "space_group": "Immm", "property": "plasma frequency and Fermi velocity", "method": {"name": "r²SCAN", "program": "The DFT code and BoltzTraP2 26.3.1", "known_error": "In our tests on 28 metals, its plasma frequencies missed the measured ones by 13% in the median and were mostly too high, most of all in the magnets Fe and FeSn, at 1.7 and 2.6 times the measured."}, "notes": ["BoltzTraP2 interpolated the bands from 12916 irreducible k-points. The sums over the Fermi surface are at 300 K, without spin–orbit coupling. The plasma frequency is Drude's, unscreened. All electrons are taken to have one mean free path λ, which isn't calculated. Correlations that make electrons heavier are left out.", "These are the figures of the magnetic order that is given, and can change much with that order.", "The remaining notes are on the crystal's structure and ground state.", "r²SCAN puts the magnetic metals Cr, Fe and Co too low in energy beside many of their compounds, so one that has been made can seem unstable, most of all where that element is among its competing phases.", "r²SCAN can give a metal moments that are too large, or that the real one lacks, and can choose the wrong order."], "values": {"plasma_frequency_eV": 4.01, "rms_fermi_velocity_1e5_m_per_s": 5.1, "resistivity_times_mean_free_path_1e-16_ohm_m2": 17.2, "lowest_plasma_frequency_eV": 3.73, "highest_plasma_frequency_eV": 4.23, "resistivity_times_mean_free_path_along_best_axis_1e-16_ohm_m2": 16.0, "resistivity_times_mean_free_path_along_worst_axis_1e-16_ohm_m2": 18.4}, "structure": {"cell": {"a": 3.961, "b": 4.026, "c": 16.22}, "sites": [["Cr", "2a", 0, 0, 0], ["Pd", "2c", 0.5, 0.5, 0], ["Pd", "4j", 0.5, 0, 0.1209], ["Au", "4i", 0, 0, 0.2513], ["Au", "4j", 0.5, 0, 0.3802]], "relaxed_in": "r²SCAN", "starting_structure": "a guess, made by putting other elements into another crystal's structure, and relaxing or resizing it with learned potentials"}, "ground_state": {"method": "r²SCAN", "program": "dft", "energy_above_hull_meV_per_atom": 3, "magnetic_order": "antiferromagnetic"}, "notes_on_the_results": {"notes": ["The plasma frequency is 4.23 eV along b, 4.06 along a and 3.73 along c, with a root mean square of 4.01. On their own k-mesh, these sums have 0.38 states per eV and atom at the Fermi level.", "The resistivity times λ is 16.0 × 10⁻¹⁶ Ω m² along b, 17.4 along a and 18.4 along c, with a harmonic mean of 17.2."]}, "run_times": {"this_property": ["r²SCAN single point with band energies, 79 runs (16 atoms, 324 k-points, spin-polarised): from 47 s (bands at 84 k-points) to 2.4 min (bands at 301 k-points) on 16 vCPUs (AMD EPYC), summing to 2.0 h.", "BoltzTraP2, band interpolation and Boltzmann transport, 4 runs (16 atoms, 26 bands): from 12 s (84 irreducible k-points) to 41 s (1,686 irreducible k-points) on 4 vCPUs (AMD EPYC), summing to 88 s.", "BoltzTraP2, band interpolation and Boltzmann transport, 2 runs (16 atoms, 26 bands): 72 s (4,697 irreducible k-points) and 10 min (12,916 irreducible k-points) on 32 vCPUs.", "Together these used 38 vCPU-hours."]}}